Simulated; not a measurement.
{"formula": "PtAuIn", "space_group": "Pmc2_1", "property": "relaxed structure and formation energy", "method": {"name": "r²SCAN", "program": "our DFT code", "known_error": "On alloys and other crystals with few anions or none in our tests, it missed measured formation enthalpies by 0.05 eV per atom and volumes by 1.5% on average. Its competing phases and elements may have used any of our builds. Put on one zero, their energies agreed within 0.13 meV per atom in nine of ten, but about one magnetic run in fifty ended in another state."}, "notes": ["The values with spin–orbit coupling rest on a further run, with no atom moved. All the others leave it out. In our tests on six compounds, our DFT code and VASP differed by 0.01 eV per atom on average in the coupling's effect on the formation energy.", "The hull is built from a list of measured and predicted phases of these elements, in the same method. Most of those were relaxed by a learned potential and then loosely by DFT, which in a few left the potential's cell as it was.", "In our tests the cohesive energies of 22 transition metals missed by 0.4 eV per atom on average, and a compound carries its elements' errors in proportion.", "The states at the Fermi level are averaged over about 0.1 eV.", "A label such as Au1 counts that element's sites, in the structure's order.", "The formation energy is relative to fcc Pt, fcc Au and tetragonal In.", "Our list of phases has no other structure of this formula, so none was compared."], "values": {"formation_energy_eV_per_atom": -0.356, "energy_above_hull_meV_per_atom": 62, "cohesive_energy_eV_per_atom": 4.19, "band_gap_eV": 0.0, "states_at_fermi_level_per_eV_per_atom": 0.29, "unenhanced_sommerfeld_coefficient_mJ_per_K2_per_mol_of_atoms": 0.69, "density_g_per_cm3": 13.41, "volume_Å3_per_atom": 20.92, "magnetic_order": "none", "formation_energy_with_spin_orbit_eV_per_atom": -0.337, "band_gap_with_spin_orbit_eV": 0.0, "states_at_fermi_level_with_spin_orbit_per_eV_per_atom": 0.3, "dimensions_of_bonding": 3, "is_polar": true, "nearest_neighbours_Å": {"Pt–In": 2.73, "Pt–Au": 2.75}, "neighbours": {"Pt": "4 In (1 at 2.73, 2 at 2.74 and 1 at 2.75 Å), 4 Au (2 at 2.75 and 2 at 2.76 Å) and 2 Pt at 2.89 Å", "Au1": "4 Pt (2 at 2.75 and 2 at 2.76 Å) and 6 In at 2.91 to 3.47 Å", "Au2": "4 Pt (2 at 2.75 and 2 at 2.76 Å) and 6 In at 2.91 to 3.52 Å", "In1": "4 Pt at 2.74 Å and 6 Au at 2.91 to 3.47 Å", "In2": "4 Pt (2 at 2.73 and 2 at 2.75 Å) and 6 Au at 2.91 to 3.52 Å"}, "lowest_mixture_of_other_formulas": [{"formula": "PtIn", "space_group": "P6_3/mmc", "share_of_atoms": 0.667, "formation_energy_eV_per_atom": -0.626, "structure_is_from": "OQMD"}, {"formula": "Au", "share_of_atoms": 0.333}], "energy_above_that_mixture_meV_per_atom": 62}, "structure": {"cell": {"a": 5.788, "b": 4.652, "c": 9.324}, "sites": [["Pt", "4c", 0.25, 0.0085, 0], ["Au", "2a", 0, 0.0517, 0.2501], ["Au", "2b", 0.5, 0.4927, 0.5333], ["In", "2a", 0, 0.4926, 0.4962], ["In", "2b", 0.5, 0.0052, 0.7512]], "relaxed_in": "r²SCAN", "before_relaxation": {"source": "a calculated one from the Alexandria database", "space_group": "Pmc2_1", "cell": {"a": 5.813, "b": 4.721, "c": 9.463}, "sites": [["Pt", "4c", 0.25, 0.007, 0], ["Au", "2a", 0, 0.0315, 0.2502], ["Au", "2b", 0.5, 0.4941, 0.5279], ["In", "2a", 0, 0.4937, 0.498], ["In", "2b", 0.5, 0.006, 0.7511]]}}, "notes_on_the_results": {"notes": ["DFT reaches this structure both by itself and after a learned potential has taken the relaxation's first steps. No distortion of lower symmetry was looked for, except any that an order of spins or orbitals brings, so the crystal may be unstable against one.", "No lower state came from starting with parallel spins."]}, "run_times": {"relaxation_and_ground_state": ["The learned potential PET-MAD, first guess at the structure, which DFT may not use (12 atoms): 14 s on 4 vCPUs (AMD EPYC).", "Our DFT code, r²SCAN single point, 5 runs (12 atoms): from 22 s (120 k-points, light settings) to 58 s (120 k-points, spin-polarised, light settings) on 4 vCPUs (Intel Xeon), summing to 3.0 min.", "Our DFT code, r²SCAN single point (12 atoms, 378 k-points): 29 s on 16 vCPUs (Intel Xeon).", "Our DFT code, r²SCAN relaxation, 2 runs (12 atoms): 20 s (72 k-points, 6 steps) and 41 s (144 k-points, 8 steps) on 16 vCPUs (Intel Xeon).", "Our DFT code, r²SCAN single point with band energies (12 atoms, 180 k-points, bands at 170 k-points): 37 s on 16 vCPUs (Intel Xeon).", "Our DFT code, r²SCAN single point with density of states (12 atoms, 108 k-points, 864-point k-mesh for the density of states): 26 s on 16 vCPUs (Intel Xeon).", "Our DFT code, r²SCAN+SOC single point with density of states (12 atoms, 108 k-points, 864-point k-mesh for the density of states): 1.8 min on 16 vCPUs (Intel Xeon).", "Together these used 83 vCPU-minutes."]}}